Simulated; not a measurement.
{"formula": "Rb3Y2ThS6", "space_group": "C2/m", "property": "optical response and colour of a metal", "method": {"name": "r²SCAN+rVV10", "program": "dft", "known_error": "In our tests on 21 metals, its reflectance near 633 nm missed the measured one by 4 percentage points in the median, but by 19 to 28 in copper, TiN and AuAl₂, and in an earlier test by 38 in VN."}, "notes": ["The spectrum is that of independent particles, without local fields or spin–orbit coupling. The free electrons' damping isn't calculated, but taken as 0.1 eV. The transitions between bands are smeared by 0.1 eV, and their lifetimes, which would smooth peaks and dips, are left out.", "A reflectance is a flat surface's at normal incidence, and the colour is that of its mirror reflection in daylight. They and ε are means over polarisations. The film is free-standing and has that mean ε, and the sunlight is AM1.5G. The sphere is far smaller than the wavelength, and a value for a range is a mean over photon energy. The dip is the lowest clear local minimum from 390 to 750 nm, and its place is only rough.", "The lowest plasmon is taken as the first energy at which ε₁ rises through zero with an ε₂ under 2, or under 5 if that zero is sharp. The strongest peak of energy loss can lie far higher."], "values": {"unscreened_plasma_energy_of_free_electrons_eV": 2.13, "least_unscreened_plasma_energy_over_polarisations_eV": 1.77, "polarisation_of_plasmon_and_onset": "in the direction in which the crystal conducts best", "lowest_plasmon_eV": 0.94, "interband_onset_eV": null, "width_of_clear_window_above_plasmon_eV": 0.16, "reflectance_percent": {"450 nm": 15, "550 nm": 13, "633 nm": 10, "650 nm": 9}, "permittivity_at_633_nm": {"ε1": 3.6, "ε2": 0.13}, "dip_in_reflectance": {"wavelength_nm": 710, "reflectance_percent": 7}, "interband_ε2": {"0.5 eV": 0.33, "0.75 eV": 0.04, "1 eV": 0.4, "1.25 eV": 1.5, "1.5 eV": 1.5, "2 eV": 0.08, "3 eV": 0.45, "5 eV": 4.6}, "colour_CIELAB": {"L*": 42, "a*": -4, "b*": -6, "C*": 7}, "sunlight_absorbed_by_an_opaque_piece_percent": 82, "daylight_through_a_10_nm_film_percent": 94, "width_of_hyperbolic_range_eV": 0.06, "absorption_of_a_small_sphere_in_water_um2_per_um3": {"400 to 700 nm": 1.4, "700 to 1350 nm": 5.3}, "mean_interband_ε2_from_800_to_2500_nm": 0.74}, "structure": {"cell": {"a": 7.048, "b": 12.211, "c": 7.986, "beta": 107.12}, "sites": [["Rb", "2a", 0, 0, 0], ["Rb", "4g", 0, 0.3332, 0], ["Y", "4h", 0, 0.1666, 0.5], ["Th", "2d", 0, 0.5, 0.5], ["S", "4i", 0.229, 0, 0.6979], ["S", "8j", 0.2342, 0.3315, 0.6977]], "relaxed_in": "r²SCAN+rVV10", "starting_structure": "a calculated one from the Alexandria database"}, "ground_state": {"method": "r²SCAN+rVV10", "program": "dft", "energy_above_hull_meV_per_atom": 26, "magnetic_order": "none"}, "notes_on_the_results": {"notes": ["The free electrons' plasma energy is 2.13 eV (2.3 at 3° from a, 2.3 along b and 1.8 nearly perpendicular to the ab plane). The plasmon is given for light polarised in the direction in which the crystal conducts best. With the transitions between bands, the lowest plasmon lies at 0.94 eV, where that polarisation's ε₁ rises through zero and ε₂, with the free electrons' part, is 0.84.", "Up to 8 eV, the mean ε₂ of the transitions between bands has 6 peaks, of which the lowest in energy and the most prominent are 1.6 at 1.4 eV, 4.6 at 4.0 eV, 5.4 at 4.8 eV and 6.8 at 6.8 eV. For light polarised in the direction in which the crystal conducts best, the ε₂ of the transitions between bands is already over 1 at 0.3 eV, the lowest energy that is looked at, so no onset is given. But it falls under 1 higher up. Counting only energies below 5 eV, it stays there longest from 1.69 eV, and that stretch ends at 3.56 eV. It stays under 1 from the plasmon up to 1.10 eV, which is a clear window of 0.16 eV.", "At 633 nm, depending on the polarisation, the reflectance runs from 8 to 12%, a contrast of 4 points.", "Between 0.5 and 5 eV, a small sphere of it in water absorbs with its most prominent peak at 0.78 eV, where its cross-section for each volume is 50 μm² per μm³ and ε is −3.5 + 1.1i for the polarisation that absorbs most. The sphere's plasmon needs ε₁ near −3.5 and a small ε₂.", "From 0.84 eV to 0.90 eV the crystal is hyperbolic: ε₁ is negative for one polarisation and positive for another, and in both larger in size than ε₂. The loss matters least at 0.87 eV, where ε is −1.4 + 0.83i along b and 0.95 + 0.51i perpendicular to the ab plane. Its lower end is set by the positive ε₁, and just beyond it ε is 0.44 + 0.56i perpendicular to the ab plane. Its upper end is set by the negative ε₁, and just beyond it ε is −0.65 + 0.78i along b.", "The remaining notes are on the crystal's structure and ground state.", "The ground state's Fermi level lies about 0.4 eV above a gap of about 2.8 eV, with 1 electron between them for every 12 atoms."]}, "run_times": {"this_property": ["r²SCAN+rVV10 single point with independent-particle optics (12 atoms, 180 k-points, 163 bands, k·p interpolation between the k-points): 98 s on 16 vCPUs (Intel Xeon)."]}}